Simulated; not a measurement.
{"defect": "Cl in place of O", "place": "9.9 Å from the electrode's outer plane at interface 1, in the monoclinic HfO₂", "stack": "monoclinic HfO₂(010) between Mo(110) electrodes", "series": ["Cl in place of O, in a stack of monoclinic HfO₂(010) between Mo(110) electrodes, by its depth", "Impurities in place of O in the middle of the oxide, in a stack of monoclinic HfO₂(010) between Mo(110) electrodes, by the element", "Cl in place of O in the middle of the oxide, for monoclinic HfO₂ between electrodes, by the electrode"], "model": "The clean cell has 243 atoms and an area of 107 Å², with sides of 10.6 and 10.2 Å. It repeats the electrode and the oxide with no vacuum, so it's a shorted capacitor with two interfaces, whose outer planes of metal are 21.0 Å apart. The electrode is 5 atomic planes of bcc Mo(110). It's strained by +2.5% and −1.0% in the plane, to fit the oxide, which has r²SCAN's lattice. The oxide has its exact formula, with no further oxygen for the electrode. From interface 1 to 2, its planes of 8 cations have 8, 16, 16, 16, 16, 16, 16 and 8 O atoms before, between and after them. The learned potential PET-MAD annealed its faces from 2200 K, with springs that kept the electrode whole and the layers from mixing. r²SCAN took the lowest of 3 such stacks, tried 14 local disturbances on it (none of the last round lowered it by over 0.06 eV), and relaxed its atoms and period. It is one model, and a real interface has many structures.", "method": "Plane-wave PAW DFT, with waves that fade out about a cutoff of 510 eV and end at 561, a shifted 2×2×1 k-mesh and 0.2 eV of Gaussian smearing, extrapolated to none. The meta-GGA r²SCAN and the screened hybrid HSE06 each relaxed all the atoms, and the meta-GGA LAK is a single point on r²SCAN's structures. Each functional's last run had a search for lower electronic states, and a free spin unless a note says otherwise. A hybrid gives the oxide the widest gap of these, and is the least suited to the metal. The learned potential PET-MAD relaxed 14 starts at this site. r²SCAN relaxed 3 of the resulting forms, and then the lowest with its ions moved as for a higher and a lower charge. HSE06 began from r²SCAN's lowest, from any near rival of another charge, and with those moves if a level lay near the Fermi level. Before r²SCAN's lowest form was chosen, another learned potential relaxed 64 distortions of the best so far, which gave no new form to try. The lattice is the clean stack's. Every formation energy includes r²SCAN's step to a 4×4×1 mesh, which is −0.00 eV. The oxide's band edges are its bulk's in the same functional, lined up by the potential at its inner atoms. The cell is neutral, so any charge on the defect comes from the electrodes, whose Fermi level sets it. Every value is for this cell's 9.4 × 10¹³ defects per cm², with no correction to a lone defect. Inside the oxide that density favours smaller charges, lowers a positive defect's levels and raises a negative one's. No value has vibrations or temperature.", "known_errors": "Against 10 measured barriers for electrons, in stacks with stoichiometric interfaces, HSE06 was 1.34 eV off on average (42% of their size), mostly too low. That failed our check, as it did no better between like cases than predicting no change. Against 8 measured barriers for electrons, in stacks with oxidised interfaces, HSE06 was 0.80 eV off on average (25% of their size), mostly too low. That failed our check, as it did no better between like cases than predicting no change. A defect's shift of the barrier had the measured sign in 9 of 9 cases in HSE06, as a median over sites, though 7 of those medians were under 0.1 eV. No formation energy or size of a shift was checked. Where this model's barriers differ from a real gate's, a defect inside the oxide can take another charge there, and its energy differs by about its charge times that. In r²SCAN, doubling the cell's area (at one k-point) lowered the formation energies of charged defects inside the oxide by 0.07 to 0.21 eV in HfO₂ (four cases, averaging 3.5% of their mean size) and by 0.4 to 0.5 eV in SiO₂ (three, 23%). It moved two in amorphous Al₂O₃ by −0.1 and +0.7 eV, the second of which had rebuilt the small cell's glass, and two at an interface by up to 0.06 eV. A harder search, from other random starts, agreed within 0.02 eV in 22 of 23 sampled cases, and lowered one O vacancy in a glass by 1.4 eV (23%). Both used only PET-MAD. Further starts from another learned potential lowered 5 of 50 cases by over 0.1 eV, by a median of 0.4 eV (19%) and up to 4.8, and the method says whether this case had those. No search annealed, so a lower form can still be missed, above all in a glass.", "conventions": "A formation energy exchanges atoms with Cl₂ molecules and O₂ molecules. Edges and peaks count from the Fermi level, and the near atoms' places from the defect, with z rising through the oxide from interface 1 to 2. The barrier runs from the Fermi level to the oxide's conduction edge, and HSE06's is for its own relaxed stack. The bands' shift fades towards a far electrode because the two are shorted. A peak is one in the density of Kohn–Sham states on the oxide's atoms near the defect, between −5 and +2.8 eV, and isn't a charge transition level. An orbital of both spins that lay wholly on those atoms would count as two states. The defect's charge state counts from the clean site, and is inferred from the count of electrons, the spin and the electrode's gain of Bader electrons, where those agree. Other charge states are given if they were found within 0.7 eV in r²SCAN, or 0.35 in HSE06. The electrode's gain is a tenth to four fifths of the charge, since the oxide's polarisation offsets part of it, and its outer layer can take part.", "the_site_in_the_clean_stack_in_r²SCAN": [{"atom": "O155", "bonds_angstrom": ["Hf 2.04", "Hf 2.05", "Hf 2.14"], "bader_charge": -1.34}], "formation_energy_eV": {"HSE06": 5.21, "LAK": 5.48, "r²SCAN": 5.2}, "inferred_charge_state": {"HSE06": "+1", "LAK": "+1", "r²SCAN": "+1"}, "electron_barrier_of_the_clean_interface_eV": {"HSE06": 1.46, "LAK": 1.26, "r²SCAN": 1.12}, "agreement_of_the_functionals": {"formation_energy": "the same sign in all, with a spread of 0.28 eV, or 5% of its mean size"}, "relaxed_structure": {"HSE06": {"bonds_angstrom": {"Cl244": {"Hf163": 2.4, "Hf139": 2.42, "Hf158": 2.57}}, "largest_move_of_a_host_atom_angstrom": {"within 5 Å": 0.35, "beyond": 0.14}, "near_atoms_angstrom": {"Cl244": [0.0, 0.0, 0.0], "Hf163": [-0.54, 2.14, 0.94], "Hf139": [0.54, -1.11, -2.07], "Hf158": [-2.33, -0.98, 0.43], "O145": [-1.03, -2.28, -0.8], "O179": [0.3, 0.96, 2.44], "O143": [2.34, 0.0, -1.34], "O166": [-2.25, 0.87, 1.42], "O175": [-0.92, -1.8, 1.95], "O151": [0.79, 2.75, -0.64], "O131": [0.39, 0.75, -2.86], "O149": [1.66, -2.38, -0.75], "O171": [1.74, -1.78, 1.78], "Hf159": [3.07, -0.93, 0.32], "O142": [-3.04, 0.07, -1.15], "Hf161": [0.34, -3.18, 0.77], "O147": [-1.85, 2.73, -0.72]}}, "r²SCAN": {"bonds_angstrom": {"Cl244": {"Hf163": 2.4, "Hf139": 2.41, "Hf158": 2.58}}, "largest_move_of_a_host_atom_angstrom": {"within 5 Å": 0.34, "beyond": 0.14}}}, "electrons": {"HSE06": {"oxide_edges_nearest_the_defect_in_the_clean_stack_eV": {"valence": -4.21, "conduction": 1.47}, "those_edges_as_the_layer_of_defects_shifts_them_eV": {"valence": -4.48, "conduction": 1.2}, "peaks_that_it_adds_in_that_gap": "none found", "bader_electrons_gained_by_the_electrode": 0.22, "bader_charges": {"Cl244": -0.69, "Hf163": 2.7, "Hf139": 2.71, "Hf158": 2.74}, "their_changes_from_the_clean_stack": {"Hf163": -0.07, "Hf139": -0.06, "Hf158": -0.03}, "spin_on_the_near_atoms_muB": 0.0, "shift_of_the_oxide's_bands_eV_by_distance_from_that_interface": {"4 Å": -0.12, "7 Å": -0.24, "11 Å": -0.25, "14 Å": -0.18, "17 Å": -0.09}}, "LAK": {"oxide_edges_nearest_the_defect_in_the_clean_stack_eV": {"valence": -3.53, "conduction": 1.27}, "those_edges_as_the_layer_of_defects_shifts_them_eV": {"valence": -3.82, "conduction": 0.98}, "peaks_that_it_adds_in_that_gap": "none found", "bader_electrons_gained_by_the_electrode": 0.24, "bader_charges": {"Cl244": -0.71, "Hf163": 2.72, "Hf139": 2.73, "Hf158": 2.75}, "their_changes_from_the_clean_stack": {"Hf163": -0.06, "Hf139": -0.06, "Hf158": -0.03}, "spin_on_the_near_atoms_muB": 0.0, "shift_of_the_oxide's_bands_eV_by_distance_from_that_interface": {"4 Å": -0.12, "7 Å": -0.25, "11 Å": -0.27, "14 Å": -0.19, "17 Å": -0.09}}, "r²SCAN": {"oxide_edges_nearest_the_defect_in_the_clean_stack_eV": {"valence": -3.46, "conduction": 1.13}, "those_edges_as_the_layer_of_defects_shifts_them_eV": {"valence": -3.73, "conduction": 0.86}, "peaks_that_it_adds_in_that_gap": "none found", "bader_electrons_gained_by_the_electrode": 0.21, "bader_charges": {"Cl244": -0.69, "Hf163": 2.66, "Hf139": 2.67, "Hf158": 2.69}, "their_changes_from_the_clean_stack": {"Hf163": -0.07, "Hf139": -0.06, "Hf158": -0.03}, "spin_on_the_near_atoms_muB": 0.0, "shift_of_the_oxide's_bands_eV_by_distance_from_that_interface": {"4 Å": -0.11, "7 Å": -0.24, "11 Å": -0.25, "14 Å": -0.18, "17 Å": -0.09}}}, "run_times": ["search of the defect's forms with the learned potential PET-MAD (243 atoms): 208 s on 16 vCPUs (AMD EPYC).", "relaxation with r²SCAN (243 atoms): 127 s on 16 vCPUs (AMD EPYC).", "single point with r²SCAN, 4 runs (243 atoms): 264 to 2,590 s each on 32 vCPUs (AMD EPYC, AMD EPYC 9755, Intel Xeon).", "relaxation with r²SCAN, 5 runs (243 atoms): 320 to 1,339 s each on 32 vCPUs (AMD EPYC, AMD EPYC 9755, Intel Xeon).", "relaxations with a learned potential, and not DFT (243 atoms): 10 s on one shared H100.", "single point with HSE06, 2 runs (243 atoms): 216 to 222 s each on one H200.", "relaxation with HSE06 (243 atoms): 44 s on one H100.", "relaxation with HSE06 (243 atoms): 2,630 s on 60 vCPUs (AMD EPYC).", "run in the DFT code that needed a larger machine (243 atoms): 4,391 s on 60 vCPUs (AMD EPYC).", "single point with HSE06 (243 atoms): 277 s on one H100.", "single point with LAK, 2 runs (243 atoms): 887 to 1,917 s each on 32 vCPUs (AMD EPYC, Intel Xeon)."]}